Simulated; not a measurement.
{"formula": "NaTa3O8", "space_group": "Ibam", "property": "infrared spectrum", "method": {"name": "r²SCAN, from the harmonic vibrations at Γ and the Born charges", "program": "dft", "known_error": "In our tests of r²SCAN on 200 measured infrared and Raman lines of 41 crystals, half of the frequencies were within 1.6% and nine in ten within 7%, soft ones worst, but no intensity was compared with a measurement."}, "notes": ["By symmetry, the optical modes are 9Ag + 11B1g + 8B2g + 8B3g, seen in Raman spectra alone; 7B1u + 10B2u + 10B3u, seen in infrared spectra alone; and 6Au, seen in neither.", "Only a few kinds of bond are examined in naming a mode's motion, so it may also stretch others.", "The lines are at their harmonic, transverse frequencies. Stability away from Γ wasn't calculated. Intensities are areas, averaged over directions and for a mole of the formula as it's written. A relative one has the largest as 100, and is null where symmetry forbids the line. Brackets give the direction of the field that is absorbed. Only the main shares of the kinetic energy are given.", "The values leave out spin–orbit coupling.", "The remaining notes are on the crystal's structure and ground state.", "A real form can lie above another if it is made at high pressure or temperature. DFT can also misrank two forms, as r²SCAN puts rutile above anatase, and hcp Co above bcc.", "In a wide-gap oxide of Ti, V, Nb, Ta, Mo or W, the gap in r²SCAN is typically 0 to 15% below the measured edge of absorption, by our tests."], "caution": "Some of these results are doubtful; see the notes after them.", "structure": {"cell": {"a": 7.244, "b": 10.411, "c": 7.024}, "sites": [["Na", "4a", 0, 0, 0.25], ["Ta", "4b", 0.5, 0, 0.25], ["Ta", "8j", 0.2395, 0.2628, 0], ["O", "8j", 0.0112, 0.8272, 0], ["O", "8j", 0.115, 0.4298, 0], ["O", "16k", 0.1947, 0.358, 0.2968]], "relaxed_in": "r²SCAN", "starting_structure": "a measured one from the Crystallography Open Database"}, "values": {"infrared_active_lines": 27, "strongest_line_cm-1": 544, "its_intensity_km_per_mol": 2549, "total_intensity_km_per_mol": 16331, "highest_polar_longitudinal_frequency_cm-1": 862, "lines": [{"frequency_cm-1": 70, "symmetry": "B3u (∥ a)", "relative_intensity": 9, "raman_active": false, "kinetic_energy": "Ta 88%"}, {"frequency_cm-1": 73, "symmetry": "Ag", "relative_intensity": null, "raman_active": true, "kinetic_energy": "Ta 99%"}, {"frequency_cm-1": 98, "symmetry": "Au", "relative_intensity": null, "raman_active": false, "kinetic_energy": "Ta 96%"}, {"frequency_cm-1": 103, "symmetry": "B3u (∥ a)", "relative_intensity": 9, "raman_active": false, "kinetic_energy": "O 45%, Na 43%"}, {"frequency_cm-1": 106, "symmetry": "B3g", "relative_intensity": null, "raman_active": true, "kinetic_energy": "Na 94%"}, {"frequency_cm-1": 116, "symmetry": "B3g", "relative_intensity": null, "raman_active": true, "kinetic_energy": "Ta 94%"}, {"frequency_cm-1": 118, "symmetry": "B1g", "relative_intensity": null, "raman_active": true, "kinetic_energy": "Ta 85%"}, {"frequency_cm-1": 119, "symmetry": "B2g", "relative_intensity": null, "raman_active": true, "kinetic_energy": "Ta 87%"}, {"frequency_cm-1": 123, "symmetry": "Ag", "relative_intensity": null, "raman_active": true, "kinetic_energy": "Ta 69%, O 31%"}, {"frequency_cm-1": 124, "symmetry": "B1u (∥ c)", "relative_intensity": 0, "raman_active": false, "kinetic_energy": "Na 94%"}, {"frequency_cm-1": 129, "symmetry": "B2u (∥ b)", "relative_intensity": 5, "raman_active": false, "kinetic_energy": "Ta 54%, Na 37%"}, {"frequency_cm-1": 136, "symmetry": "B3u (∥ a)", "relative_intensity": 35, "raman_active": false, "kinetic_energy": "Na 46%, O 45%"}, {"frequency_cm-1": 148, "symmetry": "B1u (∥ c)", "relative_intensity": 7, "raman_active": false, "kinetic_energy": "Ta 90%"}, {"frequency_cm-1": 153, "symmetry": "B2g", "relative_intensity": null, "raman_active": true, "kinetic_energy": "Na 82%, Ta 17%"}, {"frequency_cm-1": 158, "symmetry": "B2u (∥ b)", "relative_intensity": 40, "raman_active": false, "kinetic_energy": "O 74%, Na 22%"}, {"frequency_cm-1": 164, "symmetry": "B1g", "relative_intensity": null, "raman_active": true, "kinetic_energy": "Na 67%, Ta 31%"}, {"frequency_cm-1": 178, "symmetry": "B3g", "relative_intensity": null, "raman_active": true, "kinetic_energy": "O 52%, Ta 47%"}, {"frequency_cm-1": 185, "symmetry": "B2u (∥ b)", "relative_intensity": 1, "raman_active": false, "kinetic_energy": "O 40%, Na 35%, Ta 25%"}, {"frequency_cm-1": 188, "symmetry": "B1g", "relative_intensity": null, "raman_active": true, "kinetic_energy": "Ta 53%, O 24%, Na 24%"}, {"frequency_cm-1": 201, "symmetry": "B3u (∥ a)", "relative_intensity": 48, "raman_active": false, "kinetic_energy": "O 65%, Ta 35%"}, {"frequency_cm-1": 203, "symmetry": "B2g", "relative_intensity": null, "raman_active": true, "kinetic_energy": "Ta 56%, O 39%"}, {"frequency_cm-1": 220, "symmetry": "Au", "relative_intensity": null, "raman_active": false, "kinetic_energy": "O 99%"}, {"frequency_cm-1": 223, "symmetry": "Ag", "relative_intensity": null, "raman_active": true, "kinetic_energy": "O 72%, Ta 28%"}, {"frequency_cm-1": 233, "symmetry": "B1u (∥ c)", "relative_intensity": 49, "raman_active": false, "kinetic_energy": "O 87%"}, {"frequency_cm-1": 256, "symmetry": "B1g", "relative_intensity": null, "raman_active": true, "kinetic_energy": "Ta 78%, O 21%"}, {"frequency_cm-1": 258, "symmetry": "B3g", "relative_intensity": null, "raman_active": true, "kinetic_energy": "O 65%, Ta 30%"}, {"frequency_cm-1": 270, "symmetry": "B3u (∥ a)", "relative_intensity": 80, "raman_active": false, "kinetic_energy": "Ta 61%, O 37%"}, {"frequency_cm-1": 270, "symmetry": "B1u (∥ c)", "relative_intensity": 9, "raman_active": false, "kinetic_energy": "O 92%"}, {"frequency_cm-1": 278, "symmetry": "B1g", "relative_intensity": null, "raman_active": true, "kinetic_energy": "O 99%"}, {"frequency_cm-1": 282, "symmetry": "B2u (∥ b)", "relative_intensity": 7, "raman_active": false, "kinetic_energy": "Ta 95%"}, {"frequency_cm-1": 283, "symmetry": "B2g", "relative_intensity": null, "raman_active": true, "kinetic_energy": "O 90%"}, {"frequency_cm-1": 290, "symmetry": "B2g", "relative_intensity": null, "raman_active": true, "kinetic_energy": "O 92%"}, {"frequency_cm-1": 326, "symmetry": "B1g", "relative_intensity": null, "raman_active": true, "kinetic_energy": "O 77%, Ta 21%"}, {"frequency_cm-1": 333, "symmetry": "Ag", "relative_intensity": null, "raman_active": true, "kinetic_energy": "O 99%"}, {"frequency_cm-1": 334, "symmetry": "B2u (∥ b)", "relative_intensity": 5, "raman_active": false, "kinetic_energy": "O 95%"}, {"frequency_cm-1": 335, "symmetry": "Au", "relative_intensity": null, "raman_active": false, "kinetic_energy": "O 100%"}, {"frequency_cm-1": 350, "symmetry": "B3g", "relative_intensity": null, "raman_active": true, "kinetic_energy": "O 98%"}, {"frequency_cm-1": 356, "symmetry": "B1u (∥ c)", "relative_intensity": 14, "raman_active": false, "kinetic_energy": "O 98%"}, {"frequency_cm-1": 362, "symmetry": "B3u (∥ a)", "relative_intensity": 2, "raman_active": false, "kinetic_energy": "O 99%"}, {"frequency_cm-1": 390, "symmetry": "B3g", "relative_intensity": null, "raman_active": true, "kinetic_energy": "O 79%, Ta 21%"}, {"frequency_cm-1": 400, "symmetry": "B2g", "relative_intensity": null, "raman_active": true, "kinetic_energy": "O 76%, Ta 23%"}, {"frequency_cm-1": 410, "symmetry": "B1g", "relative_intensity": null, "raman_active": true, "kinetic_energy": "O 79%, Ta 20%"}, {"frequency_cm-1": 411, "symmetry": "B2u (∥ b)", "relative_intensity": 39, "raman_active": false, "kinetic_energy": "O 81%, Ta 18%"}, {"frequency_cm-1": 416, "symmetry": "Ag", "relative_intensity": null, "raman_active": true, "kinetic_energy": "O 100%"}, {"frequency_cm-1": 439, "symmetry": "B3u (∥ a)", "relative_intensity": 0, "raman_active": false, "kinetic_energy": "O 94%"}, {"frequency_cm-1": 452, "symmetry": "B2u (∥ b)", "relative_intensity": 0, "raman_active": false, "kinetic_energy": "O 86%"}, {"frequency_cm-1": 453, "symmetry": "Au", "relative_intensity": null, "raman_active": false, "kinetic_energy": "O 100%"}, {"frequency_cm-1": 465, "symmetry": "Ag", "relative_intensity": null, "raman_active": true, "kinetic_energy": "O 99%"}, {"frequency_cm-1": 497, "symmetry": "B1g", "relative_intensity": null, "raman_active": true, "kinetic_energy": "O 91%"}, {"frequency_cm-1": 517, "symmetry": "Au", "relative_intensity": null, "raman_active": false, "kinetic_energy": "O 98%", "motion": "stretches Ta–O"}, {"frequency_cm-1": 534, "symmetry": "B1u (∥ c)", "relative_intensity": 83, "raman_active": false, "kinetic_energy": "O 95%", "motion": "stretches Ta–O"}, {"frequency_cm-1": 544, "symmetry": "B2u (∥ b)", "relative_intensity": 100, "raman_active": false, "kinetic_energy": "O 94%", "motion": "stretches Ta–O"}, {"frequency_cm-1": 549, "symmetry": "B3g", "relative_intensity": null, "raman_active": true, "kinetic_energy": "O 100%", "motion": "stretches Ta–O"}, {"frequency_cm-1": 559, "symmetry": "Ag", "relative_intensity": null, "raman_active": true, "kinetic_energy": "O 99%", "motion": "stretches Ta–O"}, {"frequency_cm-1": 559, "symmetry": "B3u (∥ a)", "relative_intensity": 49, "raman_active": false, "kinetic_energy": "O 99%", "motion": "stretches Ta–O"}, {"frequency_cm-1": 566, "symmetry": "B2g", "relative_intensity": null, "raman_active": true, "kinetic_energy": "O 100%", "motion": "stretches Ta–O"}, {"frequency_cm-1": 568, "symmetry": "B3u (∥ a)", "relative_intensity": 41, "raman_active": false, "kinetic_energy": "O 91%", "motion": "stretches Ta–O"}, {"frequency_cm-1": 623, "symmetry": "B1g", "relative_intensity": null, "raman_active": true, "kinetic_energy": "O 98%", "motion": "stretches Ta–O"}, {"frequency_cm-1": 657, "symmetry": "B2u (∥ b)", "relative_intensity": 1, "raman_active": false, "kinetic_energy": "O 98%", "motion": "stretches Ta–O"}, {"frequency_cm-1": 734, "symmetry": "B1u (∥ c)", "relative_intensity": 3, "raman_active": false, "kinetic_energy": "O 100%", "motion": "stretches Ta–O"}, {"frequency_cm-1": 758, "symmetry": "B2g", "relative_intensity": null, "raman_active": true, "kinetic_energy": "O 99%", "motion": "stretches Ta–O"}, {"frequency_cm-1": 766, "symmetry": "B3g", "relative_intensity": null, "raman_active": true, "kinetic_energy": "O 99%", "motion": "stretches Ta–O"}, {"frequency_cm-1": 785, "symmetry": "Ag", "relative_intensity": null, "raman_active": true, "kinetic_energy": "O 100%", "motion": "stretches Ta–O"}, {"frequency_cm-1": 798, "symmetry": "B3u (∥ a)", "relative_intensity": 2, "raman_active": false, "kinetic_energy": "O 100%", "motion": "stretches Ta–O"}, {"frequency_cm-1": 810, "symmetry": "B1g", "relative_intensity": null, "raman_active": true, "kinetic_energy": "O 99%", "motion": "stretches Ta–O"}, {"frequency_cm-1": 841, "symmetry": "Au", "relative_intensity": null, "raman_active": false, "kinetic_energy": "O 100%", "motion": "stretches Ta–O"}, {"frequency_cm-1": 850, "symmetry": "B2u (∥ b)", "relative_intensity": 3, "raman_active": false, "kinetic_energy": "O 100%", "motion": "stretches Ta–O"}, {"frequency_cm-1": 864, "symmetry": "B1g", "relative_intensity": null, "raman_active": true, "kinetic_energy": "O 100%", "motion": "stretches Ta–O"}, {"frequency_cm-1": 872, "symmetry": "Ag", "relative_intensity": null, "raman_active": true, "kinetic_energy": "O 99%", "motion": "stretches Ta–O"}]}, "ground_state": {"method": "r²SCAN", "program": "dft", "energy_above_hull_meV_per_atom": 8, "magnetic_order": "none"}, "notes_on_the_results": {"notes": ["The second strongest line, at 534 cm⁻¹, is 83% as strong as the strongest, so a small error could make them change places.", "The Born charges, as means over directions and each element's atoms, are 1.18 for Na, 6.82 for Ta and −2.70 for O. A line's dipole needn't follow from the mean Born charges, since their principal values run from 5.72 to 8.42 for Ta and from −5.53 to −1.05 for O.", "The remaining notes are on the crystal's structure and ground state.", "The crystal lies 8 meV per atom above another structure of this formula, one built by analogy with a form of LiTa₃O₈, in space group C2/c."]}, "run_times": {"this_property": ["r²SCAN DFPT Γ-point phonons, permittivity and Born charges with their ground state (24 atoms, 48 k-points, further k-points of its own for the field's response): 2.7 min on 4 vCPUs (Intel Xeon 6975P-C)."]}}